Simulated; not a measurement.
{"conductor": "Mo (bcc)", "grain_boundary": "asymmetric 33.6° boundary (-2 -13 5)/(-3 -3 2) (Σ33)", "guest": "O", "series": ["One O atom in each repeat of the asymmetric 33.6° boundary (-2 -13 5)/(-3 -3 2) (Σ33) of Mo (bcc)"], "method_of_the_energies": "Plane-wave PAW DFT in our DFT code, at 0 K, without vibrations or spin–orbit coupling. The periodic cell has 282 atoms, and two boundaries about 16 Å apart, which an inversion makes alike. r²SCAN relaxed its atoms (to 0.015 eV/Å, on a coarser mesh, and without the program's test for saddles) and its third vector. The energies are single points on a mesh of 16 k-points in the whole zone, in a single layer along the normal, with a Gaussian smearing of 0.15 eV extrapolated to none, and with the search for lower electronic states on. Those in PBEsol and RPBE are on r²SCAN's structures, scaled evenly to each method's own bulk volume. The plane waves fade out smoothly around 540 eV in r²SCAN, 510 eV in PBEsol and 510 eV in RPBE. The segregation energy is the cost of moving the guest to the boundary from the perfect crystal, so a negative one favours the boundary. In the perfect crystal the guest has the lowest of 3 forms that r²SCAN relaxed, in holes that a learned potential proposed or in an atom's place. That cell is fixed, and has 144 sites and 64 k-points. Any of the host's atoms that are gained or lost count at the bulk's energy. The clean boundary has the same cutoffs and k-points.", "method_of_the_resistance": "Landauer transmission at zero bias between two semi-infinite perfect crystals, from plane-wave PAW DFT in our DFT code, in r²SCAN, PBEsol and LAK (the meta-GGA of Lebeda, Aschebrock and Kümmel), all on one structure. The junction's potential comes from a slab of 407 atoms, with about 15 Å or more of each crystal, k-points that span 38 Å or more, a Gaussian smearing of 0.1 eV and no search for lower electronic states. Each crystal's potential comes from a bulk run of its own. The plane waves fade out smoothly around 540 eV in r²SCAN, 510 eV in PBEsol and 570 eV in LAK. The conductance per area, G, is averaged over the electrons' energies at 300 K, with the atoms at rest, and is summed over 42 inequivalent k-points in r²SCAN, on a fixed mesh of 10×8. With G₁ and G₂ the perfect crystals' ballistic conductances, the specific resistance is 1/G − (1/G₁ + 1/G₂)/2, a formula that takes the arriving electrons' directions to be randomised. 1 fΩ m² is 10⁻¹⁵ Ω m². The junction is one boundary of the periodic cell, cut midway to the next on each side, and not relaxed again. The program's second, refined self-consistent run was left out.", "structure_found_by": "The clean boundary is the lowest that r²SCAN relaxed after a search on learned potentials. The learned potential PET-MAD relaxed one O atom in each of 231 of the boundary's holes, which gave 90 unlike sites that lie within 4 Å of its plane and beside a disturbed atom. This series takes that potential's three lowest, and others spread evenly over its ranks. This one was number 57 from the lowest, and r²SCAN relaxed it, with no annealing. The guests repeat with the cell.", "tests": "For three lone O and C atoms at such boundaries in Ru and Cu, finer meshes at the boundary changed the segregation energy by at most 0.025 eV (2.5%). A finer sum over k-points, with 15 Å of each crystal in place of 11, changed the added resistance by at most 3% of itself. Thicker grains weren't tested with a guest. Without one, grains about 1.7 times as thick changed the resistance by 7% in MoSi2, by 4% in Cu and by under 2% in seven other conductors. On 15 ordered grain boundaries in 11 conductors, 25 Å of each crystal in the slab changed the resistance by at most 0.5%. As a second code, SIESTA with TBtrans repeated 21 of our smaller general boundaries and faults in PBEsol, on the same structures and by the same formula. Of those, 9 had guests, and all were drawn at random. Our DFT code's whole resistance differed from SIESTA's by a median 0.9%, and by at most 19%.", "lab_check": "We found no usable measurement of what a known amount of an impurity adds to a boundary's resistance. On elemental metals' clean boundaries this method missed its lab check, as in earlier studies, since real polycrystals resisted up to several times as much. These energies haven't been compared with measurements.", "geometry": {"chosen": "At random, from the boundaries with unlike planes on the two sides that fit a small periodic cell, are turned by over 15° and lie over 10° from a symmetric one, leaving out those near Σ3 to Σ11. It stands for a general boundary, but isn't a draw from a real film's.", "lower grain": {"plane": "(-2 -13 5)", "along_x": "[-1 -1 -3]"}, "upper grain": {"plane": "(-3 -3 2)", "along_x": "[-1 -1 -3]"}, "disorientation_deg": 33.6, "that_smallest_equivalent_rotation's_axis_from_the_boundary's_normal_deg": 90, "sigma": 33, "largest_strain_of_either_grain_in_the_plane_percent": 0.0, "r²SCAN_lattice_constants_A": [3.151, 3.151, 3.151]}, "guests_per_nm2": 0.72, "segregation_energy_eV": {"r²SCAN": -0.9, "PBEsol": -0.86, "RPBE": -0.84}, "resistance": {"r²SCAN": {"specific_resistance_fOhm_m2": 0.906, "conductance_per_fOhm_m2": 0.5782, "perfect_crystal's_ballistic_conductance_per_fOhm_m2": {"lower grain": 1.22, "upper grain": 1.21}, "percent_of_channels_reflected": {"lower grain": 52.7, "upper grain": 52.0}, "percent_that_must_reflect_for_want_of_a_channel_at_the_same_wavevector_of_this_cell": {"lower grain": 6.0, "upper grain": 4.0}, "change_in_the_resistance_on_every_other_k_point_percent": 1.3}, "PBEsol": {"specific_resistance_fOhm_m2": 0.871, "conductance_per_fOhm_m2": 0.5994, "perfect_crystal's_ballistic_conductance_per_fOhm_m2": {"lower grain": 1.27, "upper grain": 1.24}, "percent_of_channels_reflected": {"lower grain": 52.6, "upper grain": 51.8}, "percent_that_must_reflect_for_want_of_a_channel_at_the_same_wavevector_of_this_cell": {"lower grain": 5.0, "upper grain": 4.0}, "change_in_the_resistance_on_every_other_k_point_percent": 1.5}, "LAK": {"specific_resistance_fOhm_m2": 0.96, "conductance_per_fOhm_m2": 0.5517, "perfect_crystal's_ballistic_conductance_per_fOhm_m2": {"lower grain": 1.18, "upper grain": 1.17}, "percent_of_channels_reflected": {"lower grain": 53.2, "upper grain": 52.7}, "percent_that_must_reflect_for_want_of_a_channel_at_the_same_wavevector_of_this_cell": {"lower grain": 6.0, "upper grain": 5.0}, "change_in_the_resistance_on_every_other_k_point_percent": 1.0}}, "its_range_across_methods_as_percent_of_their_mean": 9.7, "resistivity_that_one_such_boundary_across_a_line_every_10_nm_would_add_uOhm_cm": {"r²SCAN": 9.06, "PBEsol": 8.71, "LAK": 9.6}, "the_clean_boundary": {"r²SCAN_energy_J_m2": 2.08, "specific_resistance_fOhm_m2": {"r²SCAN": 0.838, "PBEsol": 0.813, "LAK": 0.886}}, "added_resistance": {"fOhm_m2": {"r²SCAN": 0.068, "PBEsol": 0.058, "LAK": 0.073}, "as_percent_of_the_clean": {"r²SCAN": 8.1, "PBEsol": 7.2, "LAK": 8.3}, "agreement": "Every method has the resistance rise.", "fOhm_m2_on_every_other_k_point": {"r²SCAN": 0.068, "PBEsol": 0.061, "LAK": 0.073}}, "the_boundary": {"about": "In r²SCAN, against the perfect crystal with as many atoms. An atom is disturbed if its dozen or so nearest neighbours lie, as a root mean square, over 0.27 Å from their places on either side. Those counts, the distances and the holes are of the host's atoms alone. A guest's neighbours reach to 1.25 times its shortest bond to another element, allowing for the atoms' sizes.", "guests": [{"height_over_the_boundary's_plane_A": 1.4, "neighbours_A": [["Mo", 1.97], ["Mo", 1.98], ["Mo", 2.11], ["Mo", 2.21], ["Mo", 2.23]], "Voronoi_volume_A3": 11.1, "Bader_charge_e": -1.25}], "the_guest_in_the_bulk": {"sort": "an added atom", "neighbours_A": [["Mo", 1.94], ["Mo", 1.94], ["Mo", 2.12], ["Mo", 2.2], ["Mo", 2.28], ["Mo", 2.42]], "Voronoi_volume_A3": 9.8, "Bader_charge_e": -1.28}, "farthest_that_a_host_atom_moved_A": 0.7, "with_the_guests": {"repeat's_area_A2": 139.7, "excess_volume_A3_per_A2": 0.29, "disturbed_atoms_per_nm2": 32.2, "thickness_of_their_layer_A": 5.5, "change_in_pairs_within_3.8_A_per_nm2": {"Mo–Mo": -9.3}, "shortest_distances_A": {"Mo–Mo": {"here": 2.37, "in_the_bulk": 2.73}}, "roomiest_hole's_distance_to_its_atoms_A": {"here": 2.17, "in_the_bulk": 1.76}}, "clean": {"repeat's_area_A2": 139.7, "excess_volume_A3_per_A2": 0.24, "disturbed_atoms_per_nm2": 31.5, "thickness_of_their_layer_A": 5.3, "change_in_pairs_within_3.8_A_per_nm2": {"Mo–Mo": -8.6}, "shortest_distances_A": {"Mo–Mo": {"here": 2.5, "in_the_bulk": 2.73}}, "roomiest_hole's_distance_to_its_atoms_A": {"here": 2.09, "in_the_bulk": 1.76}}}, "structure": {"repeat_in_the_plane_A": [[10.4499, 0.0, 0.0], [0.0, 13.3676, 0.0]], "lower_crystal": {"fills_the_heights_below_A": 0.0, "vectors_A": [[-5.225, 0.0, 0.0], [0.0, -13.3676, 0.0], [0.475, 5.1985, 0.2239]], "atoms_A": [["Mo", 7.6, 4.085, -0.112]]}, "atoms_between_A": [["Mo", 2.847, 9.284, 0.106], ["Mo", 8.072, 9.284, 0.107], ["Mo", 3.327, 1.11, 0.34], ["Mo", 8.555, 1.115, 0.343], ["Mo", 3.798, 6.313, 0.561], ["Mo", 9.024, 6.313, 0.566], ["Mo", 4.271, 11.511, 0.778], ["Mo", 9.496, 11.514, 0.785], ["Mo", 4.755, 3.34, 1.012], ["Mo", 9.978, 3.341, 1.013], ["Mo", -0.001, 8.541, 1.224], ["Mo", 5.225, 8.539, 1.224], ["Mo", 5.705, 0.372, 1.457], ["Mo", 0.475, 0.372, 1.458], ["Mo", 0.952, 5.568, 1.682], ["Mo", 6.18, 5.567, 1.683], ["Mo", 1.419, 10.774, 1.909], ["Mo", 6.644, 10.772, 1.911], ["Mo", 1.901, 2.601, 2.129], ["Mo", 7.131, 2.602, 2.137], ["Mo", 2.374, 7.798, 2.342], ["Mo", 7.602, 7.796, 2.346], ["Mo", 2.853, 12.999, 2.578], ["Mo", 8.078, 13.001, 2.582], ["Mo", 3.338, 4.83, 2.798], ["Mo", 8.561, 4.825, 2.803], ["Mo", 3.784, 10.028, 3.012], ["Mo", 9.015, 10.027, 3.015], ["Mo", 4.282, 1.862, 3.258], ["Mo", 9.503, 1.86, 3.271], ["Mo", 4.746, 7.053, 3.467], ["Mo", 9.969, 7.051, 3.471], ["Mo", 5.22, 12.248, 3.687], ["Mo", -0.008, 12.253, 3.7], ["Mo", 0.493, 4.085, 3.931], ["Mo", 5.722, 4.088, 3.937], ["Mo", 0.937, 9.274, 4.127], ["Mo", 6.166, 9.277, 4.127], ["Mo", 1.425, 1.111, 4.355], ["Mo", 6.653, 1.116, 4.362], ["Mo", 1.89, 6.295, 4.579], ["Mo", 7.117, 6.291, 4.582], ["Mo", 2.355, 11.507, 4.834], ["Mo", 7.588, 11.51, 4.835], ["Mo", 2.87, 3.37, 5.021], ["Mo", 8.1, 3.362, 5.059], ["Mo", 3.317, 8.536, 5.242], ["Mo", 8.539, 8.537, 5.246], ["Mo", 3.816, 0.363, 5.48], ["Mo", 9.031, 0.37, 5.501], ["Mo", 9.505, 5.538, 5.704], ["Mo", 4.276, 5.536, 5.709], ["Mo", 4.693, 10.73, 5.897], ["Mo", 9.912, 10.742, 5.902], ["Mo", 5.252, 2.64, 6.186], ["Mo", 0.0, 2.637, 6.196], ["Mo", 5.684, 7.81, 6.364], ["Mo", 0.457, 7.814, 6.367], ["Mo", 6.156, 12.994, 6.564], ["Mo", 0.943, 13.001, 6.589], ["Mo", 1.46, 4.796, 6.889], ["Mo", 6.719, 4.794, 6.904], ["Mo", 1.858, 9.95, 7.019], ["Mo", 7.093, 9.958, 7.027], ["Mo", 2.436, 1.981, 7.114], ["Mo", 7.628, 1.956, 7.226], ["Mo", 8.07, 7.066, 7.385], ["Mo", 2.832, 7.081, 7.386], ["Mo", 3.234, 12.348, 7.754], ["Mo", 8.424, 12.375, 7.792], ["Mo", 3.876, 4.098, 8.076], ["Mo", 9.077, 4.034, 8.226], ["Mo", 4.183, 9.099, 8.271], ["Mo", 9.397, 9.098, 8.278], ["Mo", 10.223, 1.072, 8.37], ["Mo", 5.092, 1.062, 8.377], ["Mo", 5.28, 6.288, 8.437], ["Mo", 0.051, 6.275, 8.46], ["Mo", 0.221, 11.365, 8.589], ["Mo", 5.464, 11.387, 8.606], ["Mo", 2.344, 1.145, 9.334], ["Mo", 2.575, 6.017, 9.652], ["Mo", 7.797, 6.037, 9.671], ["Mo", 7.767, 1.649, 9.72], ["Mo", 2.679, 10.62, 9.746], ["Mo", 7.902, 10.652, 9.752], ["Mo", 1.297, 8.4, 10.004], ["Mo", 6.378, 3.819, 10.011], ["Mo", 6.518, 8.417, 10.017], ["Mo", 1.159, 3.784, 10.02], ["Mo", 6.511, 12.858, 10.411], ["Mo", 1.213, 12.728, 10.489], ["O", 2.93, 2.574, 10.565], ["Mo", 4.947, 1.692, 10.932], ["Mo", 10.214, 6.065, 10.956], ["Mo", 10.177, 1.664, 10.96], ["Mo", 5.007, 6.132, 10.981], ["Mo", 5.054, 10.52, 11.027], ["Mo", 10.262, 10.497, 11.04], ["Mo", 8.833, 8.308, 11.511], ["Mo", 3.61, 8.315, 11.524], ["Mo", 8.796, 3.856, 11.532], ["Mo", 8.854, 12.812, 11.596], ["Mo", 3.652, 12.764, 11.598], ["Mo", 3.658, 4.03, 11.695], ["Mo", 7.372, 6.119, 12.253], ["Mo", 2.142, 6.13, 12.253], ["Mo", 2.134, 1.648, 12.284], ["Mo", 7.368, 1.689, 12.303], ["Mo", 7.415, 10.553, 12.333], ["Mo", 2.187, 10.523, 12.347], ["Mo", 0.752, 8.312, 12.902], ["Mo", 0.738, 3.887, 12.907], ["Mo", 5.988, 8.337, 12.912], ["Mo", 5.983, 3.901, 12.92], ["Mo", 5.975, 12.81, 12.983], ["Mo", 0.739, 12.795, 13.022], ["Mo", 9.758, 6.099, 13.59], ["Mo", 9.761, 1.675, 13.62], ["Mo", 4.536, 1.669, 13.625], ["Mo", 4.552, 6.154, 13.637], ["Mo", 4.547, 10.558, 13.641], ["Mo", 9.767, 10.548, 13.644], ["Mo", 8.356, 8.326, 14.261], ["Mo", 3.121, 3.892, 14.264], ["Mo", 8.354, 3.893, 14.267], ["Mo", 3.132, 8.329, 14.271], ["Mo", 3.131, 12.808, 14.288], ["Mo", 8.345, 12.81, 14.298], ["Mo", 1.69, 6.113, 14.942], ["Mo", 6.921, 6.115, 14.945], ["Mo", 6.921, 10.569, 14.967], ["Mo", 1.687, 1.667, 14.968], ["Mo", 6.916, 1.667, 14.969], ["Mo", 1.695, 10.561, 14.971], ["Mo", 0.274, 8.334, 15.621], ["Mo", 0.275, 3.886, 15.622], ["Mo", 5.505, 3.89, 15.622], ["Mo", 5.508, 8.352, 15.63], ["Mo", 0.277, 12.8, 15.646], ["Mo", 5.497, 12.803, 15.646]], "upper_crystal": {"fills_the_heights_above_A": 15.969, "vectors_A": [[0.0, -4.4559, 0.0], [5.225, 0.0, 0.0], [-1.425, 2.2279, 0.6717]], "atoms_A": [["Mo", 10.72, 12.8, 15.633]]}}, "run_times": ["relaxations of the guest in the boundary's holes, on the learned potential PET-MAD (282 atoms): 1,142 s on 32 vCPUs (AMD EPYC).", "r²SCAN relaxation of the boundary with its guest, in our DFT code (282 atoms): 30 s on one H200.", "r²SCAN single points of the grains' perfect crystals, in our DFT code, 2 runs (1 atoms): 9 to 13 s each on one H200.", "r²SCAN relaxation of the clean boundary, in our DFT code (280 atoms): 13 s on one H200.", "relaxations of the guest in the perfect crystal's holes, on the learned potential PET-MAD (145 atoms): 72 s on 32 vCPUs (AMD EPYC).", "r²SCAN relaxation of the guest in the perfect crystal, in our DFT code, 3 runs (144 to 145 atoms): 22 to 33 s each on one H200.", "r²SCAN single point of the perfect supercell, in our DFT code, 2 runs (144 atoms): 8 to 79 s each on one H200.", "r²SCAN single point of the guest in the perfect crystal, in our DFT code (145 atoms): 90 s on one H200.", "PBEsol relaxation of the bulk, in our DFT code (1 atoms): 7 s on 16 vCPUs (AMD EPYC).", "PBEsol single point of the guest in the perfect crystal, in our DFT code (145 atoms): 57 s on one H200.", "PBEsol single point of the perfect supercell, in our DFT code (144 atoms): 38 s on one H200.", "RPBE relaxation of the bulk, in our DFT code (1 atoms): 9 s on 16 vCPUs (AMD EPYC).", "RPBE single point of the guest in the perfect crystal, in our DFT code (145 atoms): 58 s on one H200.", "RPBE single point of the perfect supercell, in our DFT code (144 atoms): 38 s on one H200.", "r²SCAN single point of the bicrystal with its guests, in our DFT code (282 atoms): 161 s on one H200.", "PBEsol single point of the bicrystal with its guests, in our DFT code (282 atoms): 91 s on one H200.", "PBEsol single points of the grains' perfect crystals, in our DFT code (1 atoms): 11 s on one H200.", "RPBE single point of the bicrystal with its guests, in our DFT code (282 atoms): 102 s on one H200.", "RPBE single points of the grains' perfect crystals, in our DFT code (1 atoms): 14 s on one H200.", "r²SCAN single point of the bicrystal, in our DFT code (280 atoms): 155 s on one H200.", "PBEsol single point of the bicrystal, in our DFT code (280 atoms): 84 s on one H200.", "RPBE single point of the bicrystal, in our DFT code (280 atoms): 87 s on one H200.", "r²SCAN transmission in our DFT code, 2 runs (406 to 407 atoms): 480 to 482 s each on one H200.", "PBEsol transmission in our DFT code, 2 runs (406 to 407 atoms): 444 to 453 s each on one H200.", "LAK transmission in our DFT code, 2 runs (406 to 407 atoms): 505 to 528 s each on one H200.", "r²SCAN relaxation of the boundary with its guests taken out again, in our DFT code (280 atoms): 25 s on one H200."]}